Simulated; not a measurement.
{"formula": "LiFe(SO4)(OH)", "space_group": "P2_1/c", "property": "band gap", "method": {"name": "HSE06, without phonons or spin–orbit coupling", "program": "dft", "known_error": "In our tests on 44 magnetic insulators of 3d metals, HSE06 missed the measured gap, mostly an edge of absorption, by 0.7 eV on average, and was usually too wide."}, "notes": ["Excitations within a partly filled d shell can absorb light far below this gap.", "Coordinates of k are in the reciprocal axes of the conventional cell.", "The remaining notes are on the crystal's structure and ground state.", "r²SCAN+U can choose the wrong magnetic order, or give one to a crystal that really has none."], "caution": "The crystal's structure or ground state is in some doubt; see the notes after the results.", "structure": {"cell": {"a": 9.567, "b": 5.501, "c": 7.393, "beta": 109.41}, "sites": [["Li", "4e", 0.0794, 0.0697, 0.3196], ["Fe", "4e", 0.4442, 0.2371, 0.3723], ["H", "4e", 0.3286, 0.0042, 0.5922], ["S", "4e", 0.2083, 0.5656, 0.5109], ["O", "4e", 0.0949, 0.077, 0.8648], ["O", "4e", 0.1576, 0.6824, 0.0138], ["O", "4e", 0.237, 0.0491, 0.2016], ["O", "4e", 0.3494, 0.5636, 0.4649], ["O", "4e", 0.4273, 0.0755, 0.6258]], "relaxed_in": "r²SCAN+U (U = 2.5 eV on Fe)", "starting_structure": "a measured one from the Crystallography Open Database"}, "values": {"band_gap_eV": 4.18, "gap_type": "indirect", "valence_top_at": "zone-boundary point k = (0.5, 0.5, −0.5)", "conduction_bottom_at": "Γ", "least_direct_gap_eV": 4.23, "least_direct_gap_at": "zone-boundary point k = (0.5, 0, 0)", "sizes_of_the_largest_moments_within_atomic_spheres_μB": {"Fe": 3.46}}, "ground_state": {"method": "r²SCAN+U", "program": "dft", "energy_above_hull_meV_per_atom": 0, "band_gap_eV": 3.54, "magnetic_order": "antiferromagnetic"}, "notes_on_the_results": {"notes": ["The remaining notes are on the crystal's structure and ground state.", "One compound that might be among its lowest competing phases, Fe₇S₈ (from the Materials Project, space group P3_121, with 45 atoms in its primitive cell), went uncalculated, so the energy above the hull may be too low."]}, "run_times": {"this_property": ["HSE06 single point with band energies (36 atoms, 18 k-points, bands at 8 k-points, spin-polarised): 2.4 min on 16 vCPUs (AMD EPYC)."]}}